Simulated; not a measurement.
{"formula": "PbB5O7F3", "space_group": "Cmc2_1", "property": "a calculation that gave no result", "of": {"calculation": "a switching path"}, "method": {"name": "a switching path, for the crystal as relaxed in r²SCAN", "program": "The DFT code for the ground state"}, "notes": ["The remaining notes are on the crystal's structure and ground state.", "The gap in r²SCAN is typically 20 to 30% too narrow, by our tests.", "With spin–orbit coupling a gap in r²SCAN is usually too narrow, so it needn't be nearer the real one than the gap without."], "structure": {"cell": {"a": 10.05, "b": 8.762, "c": 8.091}, "sites": [["Pb", "4a", 0, 0.232, 0], ["B", "4a", 0, 0.178, 0.3879], ["B", "8b", 0.1354, 0.3586, 0.5794], ["B", "8b", 0.2327, 0.2386, 0.3241], ["O", "4a", 0, 0.3136, 0.503], ["O", "8b", 0.1142, 0.1751, 0.2805], ["O", "8b", 0.1526, 0.2816, 0.7363], ["O", "8b", 0.2417, 0.3223, 0.4657], ["F", "4a", 0, 0.0471, 0.4931], ["F", "8b", 0.1327, 0.4819, 0.1036]], "relaxed_in": "r²SCAN", "starting_structure": "a measured one from the Crystallography Open Database"}, "ground_state": {"method": "r²SCAN", "program": "dft", "energy_above_hull_meV_per_atom": 0, "magnetic_order": "none"}, "notes_on_the_results": {"notes": ["The polarisation would be the change from a reference, a non-polar structure halfway to the reversed crystal, and each near one that DFT was given couldn't be relaxed, or changed too far as it relaxed. The search went on to far references, which take a large shear, or a shift of over 1.2 Å for some atom or 0.56 Å as a root mean square. Their paths' values are printed only for comparison, since a real crystal may well not switch by so long a route. A far one, in space group P2_1/m, lies 205 meV per atom above the crystal. Its unrelaxed path's barrier is 827 meV per atom, and it carries 107 μC/cm². Of five far references that were found, DFT was given only the two that a learned potential, PET-OMat, chose after relaxing each itself. No value here is the potential's."]}, "run_times": {"this_calculation": ["r²SCAN relaxation, 7 runs (32 atoms): from 7 s (24 k-points, 2 steps) to 46 s (32 k-points, 26 steps) on 16 vCPUs (AMD EPYC), summing to 2.3 min.", "The learned potential PET-OMat, screening of polarisation-switching paths (32 atoms, 5 paths): 66 s on 4 vCPUs (AMD EPYC).", "r²SCAN single point, 2 runs (32 atoms): 10 s (105 k-points) and 13 s (120 k-points) on 16 vCPUs (AMD EPYC).", "r²SCAN single point with band energies, 3 runs (32 atoms, 36 k-points): from 11 s (bands at 64 k-points) to 21 s (bands at 88 k-points) on 16 vCPUs (AMD EPYC), summing to 43 s.", "r²SCAN single point with Berry-phase polarisation, 10 runs (32 atoms, 48 k-points): 7 to 12 s each on 16 vCPUs, summing to 98 s.", "r²SCAN single point with Berry-phase polarisation (32 atoms, 48 k-points): 22 s on 4 vCPUs (AMD EPYC).", "Together these used 87 vCPU-minutes."]}}